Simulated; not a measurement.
{"formula": "KCd3Cl7·4H2O", "space_group": "P2_1/m", "property": "refractive index and optical absorption", "method": {"name": "r²SCAN+rVV10 by independent particles, moved to HSE06's gap, without excitons, local fields, phonons or spin–orbit coupling", "program": "dft", "known_error": "In our tests on 54 crystals with direct gaps over 1.2 eV, it missed the refractive index measured below the gap by 3% on average, while Abbe numbers were about a quarter too high, and absorption near the edge was often only half the measured."}, "notes": ["Local fields would lower the index and the absorption most for light polarised perpendicular to its layers. In our tests on four layered semiconductors, that index less the one within the layers was 0.2 to 0.6 too high, so a large birefringence may be half the real one, and a small one many times too small or of the wrong sign.", "The remaining notes are on the crystal's structure and ground state.", "The gap in r²SCAN+rVV10 is typically 20 to 30% too narrow, by our tests."], "values": {"refractive_index_at_long_wavelengths": 1.72, "electronic_permittivity": 2.95, "refractive_index_at_589_nm": 1.74, "refractive_index_at_589_nm_by_polarisation": {"at 22° from c": 1.71, "at 21° from a": 1.75, "along b": 1.76}, "birefringence_at_long_wavelengths": 0.044, "birefringence_at_589_nm": 0.047, "abbe_number": 41, "onset_of_direct_absorption_at_1_per_μm_eV": 5.3, "onset_above_band_gap_eV": 0.32, "onset_of_direct_absorption_at_10_per_μm_eV": 6.01, "direct_absorption_at_589_nm_per_μm": 0, "efficiency_of_an_ideal_solar_cell_0.5_μm_thick_by_direct_absorption_percent": 0.0}, "structure": {"cell": {"a": 6.636, "b": 15.994, "c": 6.87, "beta": 91.26}, "sites": [["K", "2e", 0.041, 0.25, 0.6704], ["Cd", "2a", 0, 0, 0], ["Cd", "4f", 0.4955, 0.0956, 0.8305], ["O", "2e", 0.4751, 0.25, 0.3407], ["O", "2e", 0.8781, 0.25, 0.3074], ["O", "4f", 0.3164, 0.1248, 0.5472], ["H", "2e", 0.4188, 0.25, 0.2093], ["H", "2e", 0.623, 0.25, 0.3249], ["H", "4f", 0.0802, 0.7024, 0.7694], ["H", "4f", 0.2735, 0.0755, 0.4737], ["H", "4f", 0.3877, 0.1621, 0.4566], ["Cl", "2e", 0.6174, 0.25, 0.8481], ["Cl", "4f", 0.1778, 0.1415, 0.0333], ["Cl", "4f", 0.1751, 0.55, 0.3293], ["Cl", "4f", 0.3315, 0.5561, 0.8265]], "relaxed_in": "r²SCAN+rVV10", "starting_structure": "a measured one from the Crystallography Open Database"}, "ground_state": {"method": "r²SCAN+rVV10", "program": "dft", "energy_above_hull_meV_per_atom": 0, "magnetic_order": "none"}, "notes_on_the_results": {"notes": ["Every transition is moved up by 0.82 eV, which makes the least direct gap 5.04 eV, as in HSE06. The band gap in HSE06 is 4.98 eV, and without phonons nothing is absorbed between the two.", "The transition across r²SCAN+rVV10's least direct gap, at Γ, is forbidden or nearly so: its Kane energy 2|p|²/m is under 0.01 eV. The first transition at that point whose mean Kane energy is 1 eV or more lies 0.17 eV higher.", "Some polarisation reaches 1 per μm at 5.21 eV, and at 5.56 eV all of them do, a spread of 0.35 eV. The first polarisation lies nearly perpendicular to the ab plane and the last at 5° from a, 88° apart.", "Up to 12 eV, the mean ε₂, smoothed by 0.1 eV, has a peak of 4.2 at 8.7 eV.", "The onsets share the error of HSE06's gap. In our tests on crystals other than halides to which it gave 4 to 6 eV, HSE06 missed 14 measured band gaps by 0.4 eV on average, nearly always too narrow, and 28 edges of absorption by as much, either way."]}, "run_times": {"this_property": ["HSE06 single point with band energies (46 atoms, 8 k-points, bands at 5 k-points): 31 s on 32 vCPUs (AMD EPYC).", "r²SCAN+rVV10 single point with independent-particle optics (46 atoms, 24 k-points, 12-point k-mesh for the optics, 299 bands, k·p interpolation between the k-points): 52 s on 16 vCPUs (AMD EPYC).", "r²SCAN+rVV10 single point with independent-particle optics (46 atoms, 24 k-points, 1 k-point for the optics, 83 empty bands): 38 s on 16 vCPUs (AMD EPYC).", "Together these used 41 vCPU-minutes."]}}